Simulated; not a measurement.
{"material": "amorphous SiO₂/largely crystalline HfO₂ with an oxide layer of 75% Ba and 25% La", "family": "dipole layers between amorphous silica and largely crystalline hafnia", "design": {"dopant": "Ba", "codopant": "La", "share": 25}, "added_cations_1e14_per_cm2": {"Ba": 5.44, "La": 1.81}, "method": "Learned potentials made this structure. NEP89 quenched the two films, and PET-MAD relaxed them, and then, with every mass set to 25 u, melted the middle of the stack at 5000 K, held it at 3200 K for 4.5 ps, cooled it to 1400 K in 9 ps and then to 100 K, and relaxed it. r²SCAN at 500 eV (PAW, Γ point, dipole correction) then relaxed it for up to 12 steps, towards 0.12 eV/Å. Atoms tagged 0 stayed where the potentials put them, and those tagged 2 moved as one body. The undoped stacks' and crystalline oxides' values were calculated beforehand in the DFT code, with the same PAW files. A threshold shift is the vacuum step of a blank, which is the same stack with a layer of HfO₂, less this stack's.", "check_against_measurements": "This method missed its check: for six elements, differences between mean shifts were 0.32 V off, where 0.25 was allowed and predicting no change gives 0.44. That supports a large change's direction, and not its size. The other quantities are unchecked. No measured shift was compared for Ba.", "limits": "There is no silicon channel, gate metal or fixed charge, and the layer was put at the interface by hand. The potentials have no explicit long-range electrostatics. PET-MAD's energies favour large dipoles more than r²SCAN's do, so it probably exaggerates differences between layers. The slab's free faces can set its gap. The melt's height is fixed by an assumed volume for each oxide, which the added thickness mostly repeats.", "note": "This is one small glass. Its step scatters from glass to glass by 0.6 to 1.2 V, depending on the layer, so only the mean of many is a prediction. A state's shares are as the DFT code divides it among the atoms, and another division would give other shares.", "zero_of_the_shifts": "The blank only adds HfO₂ to HfO₂, which should shift nothing, yet its vacuum step lies 0.26 ± 0.05 V from that of the stack with no layer, for an unknown cause. So the zero of these shifts is unsure by about that much, and those from the blank were mostly more negative than the measured ones.", "threshold_shift_of_all_cells_V": {"mean": -1.266, "standard_error": 0.076, "cells": 128, "mean_from_the_stack_with_no_layer": -1.001}, "r2SCAN": {"vacuum_step_hafnia_less_silica_eV": -0.279, "slab_gap_eV": 3.943, "highest_filled_state_shares": {"O": 0.94, "Si": 0.03, "Hf": 0.0, "Ba": 0.03, "La": 0.0}, "lowest_empty_state_shares": {"O": 0.66, "Si": 0.13, "Hf": 0.04, "Ba": 0.15, "La": 0.02}, "threshold_shift_V": -0.719, "largest_force_left_eV_per_angstrom": 0.58, "dopants": {"Ba": {"effective_coordination_number": 5.36, "oxygen_bond_angstrom": 2.711, "share_of_its_oxygens_on_Si": 0.71, "share_of_its_oxygens_on_Hf": 0.29}, "La": {"effective_coordination_number": 6.51, "oxygen_bond_angstrom": 2.45, "share_of_its_oxygens_on_Si": 0.14, "share_of_its_oxygens_on_Hf": 0.86}}, "Si_O_Si_bridges": 45, "oxygens_on_one_Si": 7, "O_O_bonds": 0}, "structure_from_the_learned_potentials": {"cell_angstrom": [10.5, 10.5, 30.0], "elements": "O O Si Si Si Si O Si O O O Si O O O O O O O O Si Si Si Si O O O O O O O Si O O O O O O Si O Si O O O Si Si Si Si O O Si Si Si O O O Si O O O O O O Si Si Si O O O O O O Hf O O O Hf O Hf O O Hf Hf O Hf O O O O Hf O Hf Hf O O O O O O O O O O O O O O O O Hf O O Hf Hf O Hf O O O O Hf Hf Hf O Hf Hf Hf Hf O O O O O O Hf O O O O Hf Hf O O Hf O O O O Ba O Ba La O Ba Ba O Ba La O O Ba", "tags": "01000011111001110101001001000010001001101101101111101111101100010011000011211122222122212221112211222121211111121222211212121221121122211211212111111111111111111", "positions_angstrom": [[1.488, 1.186, 7.104], [3.746, 1.526, 9.992], [5.208, 3.607, 6.448], [2.001, 6.512, 8.669], [0.108, 1.765, 7.799], [2.524, 10.424, 6.878], [0.457, 4.708, 11.549], [6.787, 1.985, 13.638], [3.709, 3.26, 11.971], [1.571, 1.776, 11.507], [6.47, 2.25, 12.037], [10.142, 4.735, 8.099], [2.964, 9.984, 8.397], [9.696, 10.032, 10.173], [4.653, 9.604, 10.42], [3.759, 0.618, 12.446], [0.076, 7.246, 5.305], [7.958, 8.304, 13.393], [6.92, 10.474, 6.317], [5.499, 9.238, 12.956], [5.449, 0.636, 6.651], [6.545, 5.991, 6.59], [4.172, 4.835, 11.875], [3.738, 6.014, 6.313], [5.057, 3.62, 8.065], [6.785, 3.828, 9.934], [7.717, 6.801, 5.834], [5.443, 2.107, 5.971], [2.614, 6.814, 5.481], [1.752, 9.341, 5.946], [2.266, 7.306, 10.022], [5.653, 4.68, 9.128], [9.348, 0.839, 7.289], [1.266, 7.563, 7.673], [7.327, 9.608, 11.15], [9.539, 5.99, 7.278], [3.376, 6.123, 7.898], [3.149, 8.496, 12.279], [9.43, 4.524, 11.072], [9.103, 8.836, 6.42], [4.262, 9.632, 12.002], [0.278, 1.59, 9.415], [10.342, 3.314, 7.318], [10.193, 0.527, 12.399], [7.398, 2.605, 10.779], [9.23, 7.217, 6.234], [3.158, 1.832, 11.472], [7.116, 9.516, 12.819], [4.695, 5.218, 10.32], [9.235, 4.752, 9.449], [0.412, 0.572, 10.912], [4.172, 0.146, 9.276], [1.874, 8.27, 11.271], [8.883, 3.021, 11.332], [8.509, 5.577, 11.834], [0.81, 7.363, 12.146], [1.243, 5.778, 12.57], [7.96, 9.428, 8.514], [1.506, 9.764, 10.827], [7.62, 1.336, 9.793], [6.523, 4.466, 6.022], [3.907, 4.44, 5.885], [3.986, 0.092, 6.131], [8.166, 10.335, 9.937], [1.427, 7.761, 6.056], [8.323, 10.082, 7.087], [5.207, 5.143, 13.042], [2.804, 5.665, 12.128], [5.176, 6.732, 6.123], [1.083, 5.178, 8.709], [6.45, 5.825, 8.241], [5.37, 0.556, 8.27], [7.508, 1.852, 20.552], [5.824, 4.152, 16.984], [7.533, 4.28, 22.873], [7.39, 3.068, 18.868], [5.86, 9.933, 18.939], [9.282, 5.603, 20.996], [7.534, 8.061, 24.252], [0.539, 6.814, 22.671], [4.034, 4.286, 22.883], [5.784, 5.396, 23.156], [4.032, 8.064, 24.258], [9.604, 0.981, 15.927], [5.784, 0.152, 23.165], [0.534, 4.285, 22.882], [9.284, 1.515, 24.645], [5.856, 0.411, 20.931], [2.283, 1.52, 24.652], [4.034, 2.816, 24.276], [5.784, 1.517, 24.642], [0.453, 6.956, 20.477], [7.668, 6.834, 20.537], [2.314, 2.943, 20.945], [2.284, 9.212, 24.689], [2.284, 3.964, 24.695], [2.273, 5.584, 21.052], [3.966, 3.184, 18.936], [9.28, 3.96, 24.694], [0.537, 9.539, 22.872], [4.026, 1.567, 22.689], [5.793, 5.954, 20.906], [2.282, 6.77, 24.636], [5.515, 2.057, 14.616], [7.532, 1.562, 22.687], [7.654, 5.568, 18.953], [0.186, 0.466, 18.946], [5.768, 3.004, 20.709], [1.054, 2.817, 18.772], [5.723, 4.361, 18.938], [9.294, 8.132, 21.003], [4.022, 6.815, 22.672], [9.192, 9.55, 19.565], [0.536, 8.062, 24.257], [5.786, 9.208, 24.684], [2.284, 0.158, 23.17], [7.534, 9.535, 22.866], [0.539, 5.424, 19.048], [2.188, 8.007, 20.592], [4.032, 9.539, 22.872], [0.635, 1.624, 17.052], [0.534, 2.815, 24.277], [4.064, 1.804, 20.526], [9.285, 6.765, 24.624], [0.607, 1.712, 20.547], [9.284, 5.396, 23.156], [2.283, 5.402, 23.161], [3.922, 6.941, 20.513], [4.121, 0.55, 18.953], [5.787, 3.962, 24.695], [9.473, 3.315, 17.236], [2.237, 0.418, 20.966], [5.782, 6.768, 24.623], [0.536, 1.567, 22.69], [7.534, 2.813, 24.273], [3.877, 5.668, 18.958], [0.121, 8.268, 18.872], [9.282, 9.205, 24.682], [1.723, 10.416, 16.732], [9.274, 4.25, 18.971], [9.285, 0.152, 23.165], [5.985, 10.447, 17.034], [7.532, 6.809, 22.668], [2.314, 4.295, 19.462], [7.897, 2.988, 14.243], [0.942, 5.373, 14.054], [7.728, 0.528, 18.993], [7.394, 0.416, 13.605], [7.392, 5.647, 14.124], [4.567, 8.401, 19.326], [3.968, 0.252, 15.554], [2.241, 9.558, 18.885], [9.299, 0.407, 21.097], [10.123, 9.516, 14.449], [3.819, 4.097, 15.381], [7.376, 8.482, 19.357], [8.151, 7.258, 10.131], [7.512, 1.995, 16.747], [9.367, 2.903, 20.489], [1.871, 2.494, 15.753], [0.053, 2.772, 13.798]]}, "structure_after_r2SCAN": {"cell_angstrom": [10.5, 10.5, 30.0], "elements": "O O Si Si Si Si O Si O O O Si O O O O O O O O Si Si Si Si O O O O O O O Si O O O O O O Si O Si O O O Si Si Si Si O O Si Si Si O O O Si O O O O O O Si Si Si O O O O O O Hf O O O Hf O Hf O O Hf Hf O Hf O O O O Hf O Hf Hf O O O O O O O O O O O O O O O O Hf O O Hf Hf O Hf O O O O Hf Hf Hf O Hf Hf Hf Hf O O O O O O Hf O O O O Hf Hf O O Hf O O O O Ba O Ba La O Ba Ba O Ba La O O Ba", "tags": "01000011111001110101001001000010001001101101101111101111101100010011000011211122222122212221112211222121211111121222211212121221121122211211212111111111111111111", "positions_angstrom": [[1.488, 1.186, 7.104], [3.746, 1.512, 10.005], [5.208, 3.607, 6.448], [2.001, 6.512, 8.669], [0.108, 1.765, 7.799], [2.524, 10.424, 6.878], [0.378, 4.79, 11.551], [6.632, 2.125, 13.491], [3.745, 3.252, 11.977], [1.584, 1.763, 11.502], [6.393, 2.198, 11.885], [10.142, 4.735, 8.099], [2.964, 9.984, 8.397], [9.815, 10.001, 10.061], [4.671, 9.593, 10.407], [3.775, 0.6, 12.446], [0.076, 7.246, 5.305], [7.977, 8.438, 13.566], [6.92, 10.474, 6.317], [5.572, 9.189, 12.86], [5.449, 0.636, 6.651], [6.545, 5.991, 6.59], [4.166, 4.825, 11.821], [3.738, 6.014, 6.313], [5.057, 3.62, 8.065], [6.76, 3.827, 9.93], [7.717, 6.801, 5.834], [5.443, 2.107, 5.971], [2.614, 6.814, 5.481], [1.752, 9.341, 5.946], [2.321, 7.307, 10.013], [5.653, 4.68, 9.128], [9.348, 0.839, 7.289], [1.266, 7.563, 7.673], [7.459, 9.631, 11.23], [9.539, 5.99, 7.278], [3.376, 6.123, 7.898], [3.22, 8.448, 12.259], [9.332, 4.666, 11.048], [9.103, 8.836, 6.42], [4.288, 9.628, 11.992], [0.31, 1.613, 9.409], [10.342, 3.314, 7.318], [10.111, 0.556, 12.276], [7.431, 2.587, 10.712], [9.23, 7.217, 6.234], [3.165, 1.826, 11.481], [7.181, 9.627, 12.887], [4.612, 5.204, 10.247], [9.22, 4.704, 9.42], [0.41, 0.568, 10.843], [4.172, 0.146, 9.276], [1.924, 8.257, 11.256], [8.817, 3.136, 11.365], [8.471, 5.712, 11.87], [0.874, 7.364, 12.14], [1.234, 5.773, 12.552], [7.96, 9.428, 8.514], [1.562, 9.769, 10.897], [7.749, 1.295, 9.793], [6.523, 4.466, 6.022], [3.907, 4.44, 5.885], [3.986, 0.092, 6.131], [8.261, 10.246, 9.93], [1.427, 7.761, 6.056], [8.323, 10.082, 7.087], [5.309, 5.322, 12.819], [2.79, 5.61, 12.098], [5.176, 6.732, 6.123], [1.083, 5.178, 8.709], [6.45, 5.825, 8.241], [5.37, 0.556, 8.27], [7.611, 1.626, 19.984], [5.855, 4.56, 16.49], [7.676, 3.984, 22.277], [7.444, 2.875, 18.268], [5.998, 9.644, 18.387], [9.424, 5.308, 20.399], [7.677, 7.765, 23.656], [0.681, 6.518, 22.074], [4.176, 3.99, 22.286], [5.927, 5.101, 22.56], [4.175, 7.768, 23.662], [9.689, 0.69, 15.499], [5.927, -0.143, 22.568], [0.676, 3.989, 22.286], [9.426, 1.219, 24.049], [5.979, 0.135, 20.333], [2.425, 1.224, 24.056], [4.176, 2.52, 23.68], [5.927, 1.221, 24.046], [0.596, 6.671, 19.898], [7.831, 6.561, 19.934], [2.489, 2.671, 20.368], [2.427, 8.916, 24.093], [2.426, 3.669, 24.099], [2.394, 5.315, 20.473], [4.152, 2.978, 18.316], [9.423, 3.664, 24.098], [0.679, 9.243, 22.276], [4.169, 1.271, 22.093], [5.935, 5.647, 20.195], [2.425, 6.474, 24.04], [5.35, 2.306, 14.416], [7.675, 1.266, 22.091], [7.914, 5.39, 18.289], [0.323, 0.191, 18.394], [5.886, 2.732, 20.197], [1.153, 2.562, 18.268], [5.85, 4.241, 18.385], [9.43, 7.846, 20.428], [4.164, 6.519, 22.076], [9.332, 9.275, 19.014], [0.678, 7.766, 23.661], [5.928, 8.912, 24.088], [2.426, -0.138, 22.574], [7.676, 9.239, 22.27], [0.687, 5.153, 18.454], [2.315, 7.744, 20.029], [4.175, 9.243, 22.276], [0.722, 1.381, 16.594], [0.676, 2.519, 23.681], [4.214, 1.548, 19.934], [9.428, 6.469, 24.028], [0.744, 1.431, 20.0], [9.426, 5.1, 22.56], [2.426, 5.106, 22.565], [4.028, 6.684, 19.934], [4.267, 0.32, 18.307], [5.93, 3.666, 24.099], [9.644, 3.048, 16.678], [2.384, 0.144, 20.352], [5.925, 6.472, 24.027], [0.678, 1.271, 22.094], [7.676, 2.517, 23.677], [3.889, 5.467, 18.362], [0.261, 7.992, 18.315], [9.425, 8.91, 24.086], [1.766, 10.151, 16.171], [9.434, 3.991, 18.407], [9.428, -0.144, 22.569], [6.186, 10.095, 16.493], [7.675, 6.513, 22.072], [2.446, 4.03, 18.898], [7.821, 3.019, 14.103], [1.007, 5.39, 14.058], [7.874, 0.278, 18.444], [7.207, 0.544, 13.651], [7.363, 5.523, 14.559], [4.683, 8.147, 18.761], [4.043, 0.36, 15.34], [2.38, 9.283, 18.323], [9.46, 0.12, 20.52], [10.441, 9.255, 14.143], [3.589, 4.276, 15.214], [7.518, 8.219, 18.78], [6.738, 7.102, 10.92], [7.701, 1.552, 16.275], [9.469, 2.612, 19.902], [1.967, 2.318, 15.384], [-0.055, 2.762, 13.603]]}, "run_times": ["melt and quench of 2 cells with the learned potential PET-MAD, 64 runs (161 atoms): 2,527 to 5,559 s each on 4 vCPUs (AMD EPYC, Intel Xeon).", "r²SCAN relaxation, 128 runs (161 atoms): 138 to 1,475 s each on 16 vCPUs (AMD EPYC, Intel Xeon).", "HSE06 single point, 4 runs (161 atoms): 414 to 770 s each on 16 vCPUs (AMD EPYC, Intel Xeon)."]}